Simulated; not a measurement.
{"formula": "Sc2Te3", "space_group": "C2/m", "property": "surface energy and band edges", "of": {"face": "(0 1 0)", "termination": "ScTe2, with Sc2Te2 at 2.05 Å beneath it as cut"}, "method": {"name": "r²SCAN+rVV10 on a slab, with HSE06 for the band edges that are marked so", "program": "dft", "known_error": "In our tests on ten faces, ionisation energies were on average 0.4 eV off in HSE06 and 0.8 in r²SCAN, and up to 1.1 and 1.7 too low (MgO), and seven faces' affinities 0.3 and 0.4 eV off on average, and up to 0.9 and 1.2; the surface energy is untested."}, "notes": ["The cut breaks 8.3 Sc–Te (2.94 Å) bonds per nm², for the two new faces together.", "The slab is bare and stoichiometric. A learned potential (PET-OMat) chose its cut and starting positions, from which r²SCAN+rVV10 relaxed it, with its middle held. A reconstruction may have been missed.", "The remaining notes are on the crystal's structure and ground state.", "With spin–orbit coupling a gap in r²SCAN+rVV10 is usually too narrow, so it needn't be nearer the real one than the gap without."], "caution": "Some of these results are doubtful; see the notes after them.", "values": {"surface_energy_J_per_m2": 0.5, "ionisation_energy_eV": 4.83, "electron_affinity_eV": 4.63, "ionisation_energy_hse06_eV": 4.95, "electron_affinity_hse06_eV": 4.39, "gap_at_face_eV": 0.2, "tensile_surface_stress_averaged_over_directions_N_per_m": 0.1, "outer_atoms_move_out_from_slab_middle_A": {"Sc": -0.38, "Te": 0.1}}, "structure": {"cell": {"a": 7.126, "b": 12.337, "c": 7.16, "beta": 109.52}, "sites": [["Sc", "2a", 0, 0, 0], ["Sc", "2d", 0, 0.5, 0.5], ["Sc", "4g", 0, 0.3355, 0], ["Te", "4i", 0.2483, 0, 0.7453], ["Te", "8j", 0.2491, 0.3336, 0.7496]], "relaxed_in": "r²SCAN+rVV10", "starting_structure": "a calculated one from the Alexandria database", "slab": {"atoms": 40, "thickness_A": 24.7, "surface_cell": {"a": 7.13, "b": 7.16, "gamma": 109.5}}}, "ground_state": {"method": "r²SCAN+rVV10", "program": "dft", "energy_above_hull_meV_per_atom": 0, "magnetic_order": "none"}, "notes_on_the_results": {"notes": ["The values leave out spin–orbit coupling, which takes the crystal's gap from 0.20 to 0.00 eV, and can move both band edges. If it inverts the bands, the real face may have states that cross the gap.", "The remaining notes are on the crystal's structure and ground state.", "In r²SCAN+rVV10, a gap as narrow as this crystal's is often half the real one, or less.", "Spin–orbit coupling takes the ground state's density of states at the Fermi level from 0.00 to 0.02 per eV per atom."]}, "run_times": {"this_property": ["The learned potential PET-OMat, first guess at the structure, which DFT may not use (10 atoms): 8 s on 4 vCPUs (Intel Xeon).", "The learned potential PET-OMat, screening and relaxations of candidate slabs, 3 runs (at most 128 atoms): from 36 s (1 face) to 5.4 min (17 faces) on 16 vCPUs (AMD EPYC), summing to 6.6 min.", "r²SCAN+rVV10 relaxation in a fixed cell, 6 runs (cell with vacuum): from 30 s (30 atoms, 16 k-points, 4 steps) to 69 s (60 atoms, 6 k-points, 5 steps) on 16 vCPUs (AMD EPYC), summing to 4.5 min.", "r²SCAN+rVV10 single point, 11 runs: from 8 s (10 atoms, 144 k-points) to 58 s (60 atoms, 12 k-points, cell with vacuum) on 16 vCPUs (AMD EPYC), summing to 4.5 min.", "r²SCAN+rVV10 single point (10 atoms, 96 k-points): 12 s on 4 vCPUs (AMD EPYC).", "r²SCAN+rVV10 single point with band energies, 3 runs (cell with vacuum): from 58 s (40 atoms, 16 k-points, bands at 20 k-points) to 92 s (60 atoms, 12 k-points, bands at 14 k-points) on 16 vCPUs (AMD EPYC), summing to 3.8 min.", "r²SCAN+rVV10 single point with band energies, 2 runs (10 atoms, bands at 1 k-point): 13 s (63 k-points) and 13 s (4×4×4 k-mesh) on 4 vCPUs (AMD EPYC).", "HSE06 single point with band energies (10 atoms, 63 k-points, bands at 2 k-points): 38 s on 16 vCPUs (AMD EPYC).", "HSE06 single point, 3 runs (cell with vacuum): from 69 s (30 atoms, 9 k-points) to 2.2 min (40 atoms, 4 k-points) on 16 vCPUs (AMD EPYC), summing to 5.0 min.", "Together these used 6.7 vCPU-hours.", "These runs were for 3 cuts of its faces together."]}}